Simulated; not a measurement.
{"formula": "KSr2AcTe4", "space_group": "P2/m", "property": "band gap", "method": {"name": "HSE06, without phonons or spin–orbit coupling, but for the values that name the coupling", "program": "dft", "known_error": "In our tests on 150 semiconductors to which it gave 1 to 4 eV, HSE06 missed the measured gap by 0.3 eV on average, and was up to about 1 eV too narrow in ionic ones."}, "notes": ["The change that spin–orbit coupling makes to the gap is from HSE06 made self-consistent with it.", "In our tests on 16 gaps under 4 eV, HSE06 with the coupling was 0.2 eV narrower than measured on average, and it can be 1 eV narrower in an ionic crystal."], "values": {"band_gap_eV": 1.83, "gap_type": "direct", "valence_top_at": "Γ", "conduction_bottom_at": "Γ", "least_direct_gap_eV": 1.83, "band_gap_with_spin_orbit_eV": 1.56, "least_direct_gap_with_spin_orbit_eV": 1.56}, "structure": {"cell": {"a": 8.21, "b": 4.773, "c": 8.248, "beta": 108.78}, "sites": [["K", "1a", 0, 0, 0], ["Sr", "1e", 0.5, 0.5, 0], ["Sr", "1g", 0.5, 0, 0.5], ["Ac", "1f", 0, 0.5, 0.5], ["Te", "2m", 0.2512, 0, 0.7448], ["Te", "2n", 0.2584, 0.5, 0.2625]], "relaxed_in": "r²SCAN+rVV10", "starting_structure": "a calculated one from the Alexandria database"}, "ground_state": {"method": "r²SCAN+rVV10", "program": "dft", "energy_above_hull_meV_per_atom": 34, "band_gap_eV": 1.47, "band_gap_with_spin_orbit_eV": 1.24, "magnetic_order": "none"}, "run_times": {"this_property": ["HSE06 single point with band energies (8 atoms, 54 k-points, bands at 4 k-points): 43 s on 32 vCPUs (Intel Xeon).", "HSE06 single point (8 atoms, 12 k-points): 10 s on 16 vCPUs (Intel Xeon).", "HSE06+SOC single point (8 atoms, 12 k-points): 3.2 min on 32 vCPUs (Intel Xeon).", "Together these used 2.2 vCPU-hours."]}}